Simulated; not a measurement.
{"formula": "BaCu2AlSe4", "space_group": "I222", "property": "orbital make-up of the electronic states", "method": {"name": "r²SCAN+rVV10, with Löwdin's projections of the states", "program": "our DFT code", "known_error": "In our tests on 61 crystals, our DFT code and VASP agreed within 0.05 eV on a centre and 1 point on a share nine times in ten, but another choice of orbitals often changes a share by 10 to 60% of itself, and typically moves a centre by 0.1 eV, or by 0.3 for an early metal's d and 0.7 for a metal's p."}, "notes": ["Our DFT code projects the states on free atoms' orbitals, made orthogonal by Löwdin's method, and our own script averages over energy, so counts and shares are approximate.", "A shell's centre is the mean energy of the middle 80% of its filled states, over all its element's atoms, and its marks are the means around their 10% and 90% points. Its count includes its share of the bonds, so a formally empty shell has one too.", "Energies are from the Fermi level, and states are counted down to −12 eV, or −17 for Ba 5p, Al 3p and Se 4p. A shell may have gaps between its marks, so its centre is a mean and needn't be a level. Weight in a distant band can pull a mark far out, and the centre too.", "Densities of states are of both spins, and are converged to about 5%, except beside narrow peaks and in dips. Those at the Fermi level are averaged over about 0.1 eV, so beside a steep edge they take in its tail.", "The rest of the states lies in shells that aren't named, such as most elements' outer s, or in no orbital, as between the atoms. Most metals' empty p shells aren't projected on, so their neighbours' counts and shares take in part of that weight.", "The empty d shell of Ba is projected on for the shares, and not for the counts.", "The d shell of Ba is wide enough to take in part of the neighbours' states, so its weight at the Fermi level can be too high.", "These states are calculated without spin–orbit coupling, which would split Ba 5p and Se 4p."], "caution": "The crystal's structure or ground state is in some doubt; see the notes after the results.", "values": {"filled_shells": {"Ba 5p": {"electrons_per_atom": 6.0, "centre_eV": -12.1, "lower_mark_eV": -13.1, "upper_mark_eV": -11.4}, "Cu 3d": {"electrons_per_atom": 9.7, "centre_eV": -1.93, "lower_mark_eV": -3.1, "upper_mark_eV": -0.9}, "Al 3p": {"electrons_per_atom": 1.7, "centre_eV": null, "lower_mark_eV": null, "upper_mark_eV": -1.6}, "Se 4p": {"electrons_per_atom": 4.9, "centre_eV": -2.29, "lower_mark_eV": -4.6, "upper_mark_eV": -0.6}}, "states_at_the_fermi_level_per_eV_per_atom": 0.48, "mean_states_per_eV_per_atom_in_ranges_from_the_fermi_level": {"−1.5 to 0 eV": 1.13, "−0.3 to 0 eV": 0.4, "0 to 0.3 eV": 0.29, "0 to 1.5 eV": 0.084}, "shares_at_the_fermi_level_percent": {"Se 4p": 52, "Cu 3d": 35, "Al 3p": 1, "Ba 5d": 1, "the rest": 11}, "states_at_the_fermi_level_per_eV_per_atom_of_its_element": {"Ba 5d": 0.036, "Cu 3d": 0.68, "Al 3p": 0.045, "Se 4p": 0.5}}, "structure": {"cell": {"a": 6.582, "b": 7.252, "c": 8.135}, "sites": [["Ba", "2a", 0, 0, 0], ["Cu", "4j", 0, 0.5, 0.1617], ["Al", "2c", 0, 0, 0.5], ["Se", "8k", 0.2133, 0.1891, 0.3337]], "relaxed_in": "r²SCAN+rVV10", "starting_structure": "a calculated one from the Alexandria database"}, "ground_state": {"method": "r²SCAN+rVV10", "program": "our DFT code", "energy_above_hull_meV_per_atom": 92, "magnetic_order": "none"}, "notes_on_the_results": {"notes": ["Part of Al 3p lies far down, among the s bands, which pull its lower mark down to −13.0 eV, and can pull its centre too, which comes out at −6.24 eV, so neither is given as a value.", "Within 1.5 eV of the Fermi level the density of states, per eV and atom and averaged over about 0.1 eV, is highest (2.71) at the lower end of that range. Within 1.5 eV of the Fermi level it is lowest (0.000) at the upper end of that range.", "The remaining notes are on the crystal's structure and ground state.", "Started from a learned potential's guess instead, DFT relaxes the crystal into another form, with space group I-42m and 23.64 Å³ per atom, which is 8 meV per atom lower, and which the energy above the hull doesn't count."]}, "run_times": {"this_property": ["Our DFT code, r²SCAN+rVV10 single point with density of states, 2 runs (8 atoms, 7×7×7 k-mesh, 14×14×14 k-mesh for the density of states): 48 to 54 s each on 16 vCPUs (AMD EPYC).", "Of these, the runs added for the analysis of the shells (methods run: r²SCAN+rVV10) used 13 vCPU-minutes.", "Of these, the runs added for the analysis of the Fermi level (methods run: r²SCAN+rVV10) used 14 vCPU-minutes.", "A calculation may also rest on runs that weren't added for it."]}}